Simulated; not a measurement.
{"formula": "C16H28Cl2N4NiO8", "space_group": "P-1", "property": "spin–orbit splittings at the band edges", "method": {"name": "r²SCAN with spin–orbit coupling", "program": "dft", "known_error": "In our tests on 11 semiconductors with no atom heavier than tellurium, r²SCAN's split-off energies were typically 5% under the measured ones (in Carrier and Wei, arXiv:cond-mat/0403409), while its gaps are usually too narrow, and its spin splittings have had only one test against measurement (Sakano et al., arXiv:1205.3005)."}, "notes": ["The bands, and so the gap, were made self-consistent with spin–orbit coupling, with no atom moved.", "The crystal has an inversion, which with time reversal keeps every level twofold, so no band's spins are split.", "Coordinates of k are in the reciprocal axes of the conventional cell.", "The remaining notes are on the crystal's structure and ground state.", "In a crystal of molecules, the gap in r²SCAN+rVV10 was typically 35 to 45% narrower than by G₀W₀ in our tests."], "values": {"r²SCAN_gap_without_the_coupling_eV": 2.49, "r²SCAN_gap_with_the_coupling_eV": 2.47, "valence_top_at": "zone-boundary point k = (0.5, 0, −0.5)", "conduction_bottom_at": "zone-boundary point k = (0.5, −0.5, 0.5)", "valence_spin_splitting_meV": 0, "valence_spin_splitting_coefficient_α_eV_Å": 0, "conduction_spin_splitting_meV": 0, "conduction_spin_splitting_coefficient_α_eV_Å": 0}, "structure": {"cell": {"a": 6.68, "b": 8.779, "c": 9.732, "alpha": 99.14, "beta": 90.58, "gamma": 110.95}, "sites": [["N", "2i", 0.0123, 0.818, 0.8748], ["N", "2i", 0.1386, 0.9277, 0.1296], ["H", "2i", -0.1116, 0.3142, 0.4325], ["H", "2i", 0.0916, 1.0143, 0.6635], ["H", "2i", 0.0797, 0.4086, 0.0524], ["H", "2i", 0.1553, 0.428, 0.4041], ["H", "2i", 0.0573, 0.5622, 0.7009], ["H", "2i", 0.117, 0.1492, 0.4409], ["H", "2i", 0.1172, 0.8062, 0.3719], ["H", "2i", 0.1867, 0.6596, 0.896], ["H", "2i", 0.2109, 0.7224, 0.1563], ["H", "2i", 0.3112, 0.9867, 0.4719], ["H", "2i", 0.3931, 0.8692, 0.3359], ["H", "2i", 0.4162, 0.2367, 0.1808], ["H", "2i", 0.445, 0.8927, 0.7823], ["H", "2i", 0.5034, 0.7589, 0.6441], ["Ni", "1a", 0, 0, 0], ["C", "2i", -0.0041, 0.357, 0.3512], ["C", "2i", 0.0122, 0.2098, 0.2591], ["C", "2i", 0.0653, 0.7011, 0.9466], ["C", "2i", 0.0597, 0.0896, 0.3335], ["C", "2i", 0.1454, 0.7839, 0.0897], ["C", "2i", 0.2261, 0.0216, 0.2706], ["C", "2i", 0.2641, 0.9126, 0.3677], ["C", "2i", 0.437, 0.1612, 0.2547], ["O", "2i", 0.2565, 0.434, 0.8244], ["O", "2i", 0.3494, 0.2794, 0.6305], ["O", "2i", 0.3691, 0.2135, 0.8562], ["O", "2i", 0.3799, 0.5388, 0.199], ["Cl", "2i", 0.3989, 0.3473, 0.7786]], "relaxed_in": "r²SCAN+rVV10", "starting_structure": "a measured one from the Crystallography Open Database"}, "ground_state": {"method": "r²SCAN+rVV10", "program": "dft", "energy_above_hull_meV_per_atom": 457, "magnetic_order": "none"}, "notes_on_the_results": {"notes": ["Without the coupling, neither edge is a threefold level that lies clear of the other bands, so no split-off energy is given.", "The remaining notes are on the crystal's structure and ground state.", "Its volume ends 8% smaller than in the measured structure from which it began. The calculation leaves out thermal and zero-point expansion."]}, "run_times": {"this_property": ["r²SCAN single point, 2 runs (59 atoms): 17 s (24 k-points) and 26 s (80 k-points) on 16 vCPUs (Intel Xeon).", "r²SCAN single point with band energies, 2 runs (59 atoms, 24 k-points): 17 s (bands at 45 k-points) and 23 s (bands at 78 k-points) on 16 vCPUs (Intel Xeon).", "r²SCAN+SOC single point with band energies (59 atoms, 24 k-points, with a search for the band edges over many further k-points): 43 s on 16 vCPUs (Intel Xeon).", "Together these used 34 vCPU-minutes."]}}